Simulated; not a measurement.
{"formula": "Ca2AgSbSe4", "space_group": "P2/m", "property": "refractive index and optical absorption", "method": {"name": "r²SCAN+rVV10 by independent particles, moved to HSE06's gap, without excitons, local fields, phonons or spin–orbit coupling", "program": "dft", "known_error": "In our tests on 54 crystals with direct gaps over 1.2 eV, it missed the refractive index measured below the gap by 3% on average, while Abbe numbers were about a quarter too high, and absorption near the edge was often only half the measured."}, "notes": ["If p, d or f levels of Sb form a band edge, spin–orbit coupling mixes them, which can brighten a weak or forbidden transition, though not one that parity forbids, and can shrink the spread between polarisations.", "The onsets share the error of HSE06's gap. In our tests on 80 compounds of Cu or Ag, HSE06 missed the measured gap by 0.35 eV on average, and was usually too narrow.", "Coordinates of k are in the reciprocal axes of the conventional cell.", "The remaining notes are on the crystal's structure and ground state.", "r²SCAN+rVV10 puts Cu's and Ag's filled d levels too high, so such a compound's gap is typically 0.6 to 1.1 eV too narrow, and can close."], "caution": "Some of these results are doubtful; see the notes after them.", "structure": {"cell": {"a": 7.085, "b": 4.145, "c": 7.193, "beta": 109.51}, "sites": [["Ag", "1a", 0, 0, 0], ["Ca", "1e", 0.5, 0.5, 0], ["Ca", "1g", 0.5, 0, 0.5], ["Sb", "1f", 0, 0.5, 0.5], ["Se", "2m", 0.2442, 0, 0.745], ["Se", "2n", 0.2431, 0.5, 0.2514]], "relaxed_in": "r²SCAN+rVV10", "starting_structure": "a calculated one from the Alexandria database"}, "values": {"refractive_index_at_long_wavelengths": 3.0, "electronic_permittivity": 8.97, "refractive_index_at_589_nm": 3.59, "refractive_index_at_589_nm_by_polarisation": {"perpendicular to the bc plane": 3.44, "along b": 3.6, "along c": 3.71}, "birefringence_at_long_wavelengths": 0.138, "birefringence_at_589_nm": 0.275, "abbe_number": null, "onset_of_direct_absorption_at_1_per_μm_eV": 1.58, "onset_above_band_gap_eV": 0.2, "onset_of_direct_absorption_at_10_per_μm_eV": 2.33, "direct_absorption_at_589_nm_per_μm": 3.6, "efficiency_of_an_ideal_solar_cell_0.5_μm_thick_by_direct_absorption_percent": 24.8}, "ground_state": {"method": "r²SCAN+rVV10", "program": "dft", "energy_above_hull_meV_per_atom": 102, "magnetic_order": "none"}, "notes_on_the_results": {"notes": ["Every transition is moved up by 0.47 eV, which makes the least direct gap 1.40 eV, as in HSE06. That is also its band gap, to within 0.02 eV.", "The transition across r²SCAN+rVV10's least direct gap, at the zone-boundary point k = (0.5, 0, 0), is weak: its Kane energy 2|p|²/m is 0.35 eV, as a mean over polarisations. The first transition at that point whose mean Kane energy is 1 eV or more lies 1.26 eV higher.", "Some polarisation reaches 1 per μm at 1.49 eV, and at 1.95 eV all of them do, a spread of 0.46 eV. The first polarisation lies along b and the last at 38° from a, 90° apart. In between, the strongest absorption falls back to 1.5 per μm, at 1.70 eV.", "Up to 8 eV, the mean ε₂, smoothed by 0.1 eV, has peaks of 13 at 3.7 eV and 12 at 4.9 eV.", "Light of 589 nm lies above the direct gap, so the index there is the real part of a complex one, which we haven't tested and which can change fast with the wavelength. The mean index rises by 0.2997 from 656 to 486 nm, for an Abbe number of 8.6, which doesn't count, since the crystal absorbs at or near those wavelengths.", "Sunlight (AM1.5G) offers 33.6 mA/cm² above the band gap of 1.38 eV, of which a film 500 nm thick on a mirror, with no reflection at its front, absorbs 25.0. With only the radiative loss of a perfect absorber with that gap, a film's efficiency would be 24.8%.", "Spin–orbit coupling, which is left out, narrows the least direct gap by 0.14 eV, and may move the onsets by as much."]}, "run_times": {"this_property": ["HSE06 single point with band energies (8 atoms, 80 k-points, bands at 6 k-points): 25 s on 16 vCPUs (AMD EPYC).", "r²SCAN+rVV10 single point with independent-particle optics (8 atoms, 80 k-points, 106 bands, k·p interpolation between the k-points): 53 s on 4 vCPUs (AMD EPYC).", "r²SCAN+rVV10 single point with independent-particle optics (8 atoms, 80 k-points, 1 k-point for the optics, 23 empty bands): 22 s on 4 vCPUs (AMD EPYC).", "Together these used 12 vCPU-minutes."]}}